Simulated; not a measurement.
{"material": "amorphous BLaO₃ on GaSb", "family": "amorphous insulators on silicon, germanium and other cubic channels", "design": {"channel": "GaSb", "host": "La", "guest": "B", "share": 0.5, "nitrogen": 0}, "what": "one periodic stack of amorphous BLaO₃ and GaSb(001), with two interfaces", "formula": "Ga48La32B32O108Sb40", "method": "A stack is periodic, with two abrupt interfaces on GaSb(001), and has no native oxide, interlayer, hydrogen or fixed charge. Both of the channel's faces end in Ga. The insulator has just enough extra anions to take the electrons of the faces' cut bonds. The insulator was melted and quenched between the faces by the learned potential PET-MAD, with every mass set to 25 u, under restraints that keep the channel whole, its back bonds free of anions, the anions apart and the film unpolarised. Then r²SCAN relaxed it for up to about eight steps at one k-point, with the channel's inner planes held, and lined up the two sides by the potentials at their atoms. The insulator's edges are medians over 6 cells of the glass alone, which PET-MAD quenched and r²SCAN relaxed. They are from PBE0 with 1/ε∞ of exact exchange, in one snapshot of PET-MAD's zero-point and 300 K vibrations. The channel's edges are HSE06's at r²SCAN's lattice, with the valence edge raised as spin–orbit coupling raises r²SCAN's. The code is our DFT code, but for the channel's lattice and spin–orbit shift and the glass's ε∞, which are VASP's.", "check_against_measurements": {"summary": "This method failed its check, against internal photoemission from one group on 12 channels and photoemission from seven groups on silicon. Between channels, a change in the insulator's conduction edge over the channel's valence edge was 0.68 eV off (root mean square), where 0.5 was allowed and predicting no change gives 0.70. A change of insulator was 0.69 eV off for electrons, against 0.64, and 0.87 for holes, against 0.92. Without silica, both were about twice as far off as predicting no change. Against internal photoemission, the conduction edges of insulators other than silica lay 0.5 eV too low on silicon, on average, and 0.5 eV too high on germanium. Barriers for holes were 0.7 eV too high on average, and Al₂O₃'s and HfO₂'s on silicon 0.9 to 2.3 eV too high. Nine of the alloy channels weren't compared, SiGe among them. The channel's gap, which the barrier for electrons subtracts, is unchecked, as are the density, the permittivity and the bonds.", "properties": {}}, "caveats": ["The potential feels no long-range field, and it sets where the ions near the interface end up, and so the interface's dipole. Melting eight pairs again in r²SCAN moved their mean barriers by up to 0.7 eV, and the standard errors leave that out.", "A stack has a gap if r²SCAN gives it over 0.3 eV at its one k-point. The others are averaged in, and the mean is unsound if they are the majority.", "By our own rule, a cell is partly crystallised if its cations' strongest Bragg peak is over half a perfect crystal's. Glassy ones have 0.15 to 0.4 of it, and some lie between.", "The hybrid's gaps of these glasses can miss those of real films by about 2 eV either way. Silica's is 9.9 eV against a measured 8.9 (Afanas'ev and Stesmans, 2000)."], "this_stack": {"electron_barrier_ev": 3.245, "hole_barrier_ev": 3.01, "r2scan_gap_at_one_k_point_ev": 1.197}, "mean_of_all_stacks": {"electron_barrier_ev": 3.051, "hole_barrier_ev": 3.205, "percent_with_a_gap": 90.0}, "partly_crystallised": false, "strongest_bragg_peak_of_the_cations": 0.129, "mean_atom_of_the_channel_faces": {"bonds_to_insulator_anions": 1.938, "bonds_to_insulator_cations": 0.0, "bonds_along_the_face": 0.0, "share_with_under_four_bonds": 0.062}, "largest_force_left_ev_angstrom": 0.165, "quench_ps": 14.1, "structure_from_learned_potential": {"lattice_angstrom": [[12.272, 0.0, 0.0], [0.0, 12.272, 0.0], [0.0, 0.0, 34.068]], "sites_fractional": [["Ga", 0.0418, 0.0259, 0.4523], ["Ga", 0.223, 0.236, 0.4557], ["Ga", 0.0314, 0.5423, 0.4511], ["Ga", 0.2293, 0.7351, 0.4421], ["Ga", 0.5248, 0.0383, 0.4472], ["Ga", 0.7311, 0.2354, 0.4525], ["Ga", 0.5187, 0.526, 0.4501], ["Ga", 0.6976, 0.7458, 0.4546], ["Sb", 0.1229, 0.3811, 0.409], ["Sb", 0.3671, 0.1336, 0.4063], ["Sb", 0.1214, 0.88, 0.4021], ["Sb", 0.3782, 0.626, 0.4036], ["Sb", 0.624, 0.3763, 0.4073], ["Sb", 0.8786, 0.1242, 0.4101], ["Sb", 0.6177, 0.8834, 0.4036], ["Sb", 0.8663, 0.6374, 0.4116], ["Ga", 0.9994, 0.2511, 0.3624], ["Ga", 0.2536, 0.0022, 0.3596], ["Ga", 0.9927, 0.75, 0.3608], ["Ga", 0.2511, 0.4976, 0.3609], ["Ga", 0.4983, 0.2529, 0.3609], ["Ga", 0.7561, 0.0017, 0.3613], ["Ga", 0.499, 0.752, 0.3589], ["Ga", 0.7529, 0.5028, 0.3626], ["Sb", 0.125, 0.125, 0.3152], ["Sb", 0.375, 0.375, 0.3152], ["Sb", 0.125, 0.625, 0.3152], ["Sb", 0.375, 0.875, 0.3152], ["Sb", 0.625, 0.125, 0.3152], ["Sb", 0.875, 0.375, 0.3152], ["Sb", 0.625, 0.625, 0.3152], ["Sb", 0.875, 0.875, 0.3152], ["Ga", 0.0, 0.0, 0.2702], ["Ga", 0.25, 0.25, 0.2702], ["Ga", 0.0, 0.5, 0.2702], ["Ga", 0.25, 0.75, 0.2702], ["Ga", 0.5, 0.0, 0.2702], ["Ga", 0.75, 0.25, 0.2702], ["Ga", 0.5, 0.5, 0.2702], ["Ga", 0.75, 0.75, 0.2702], ["Sb", 0.125, 0.375, 0.2251], ["Sb", 0.375, 0.125, 0.2251], ["Sb", 0.125, 0.875, 0.2251], ["Sb", 0.375, 0.625, 0.2251], ["Sb", 0.625, 0.375, 0.2251], ["Sb", 0.875, 0.125, 0.2251], ["Sb", 0.625, 0.875, 0.2251], ["Sb", 0.875, 0.625, 0.2251], ["Ga", 0.0, 0.25, 0.1801], ["Ga", 0.25, 0.0, 0.1801], ["Ga", 0.0, 0.75, 0.1801], ["Ga", 0.25, 0.5, 0.1801], ["Ga", 0.5, 0.25, 0.1801], ["Ga", 0.75, 0.0, 0.1801], ["Ga", 0.5, 0.75, 0.1801], ["Ga", 0.75, 0.5, 0.1801], ["Sb", 0.125, 0.125, 0.1351], ["Sb", 0.375, 0.375, 0.1351], ["Sb", 0.125, 0.625, 0.1351], ["Sb", 0.375, 0.875, 0.1351], ["Sb", 0.625, 0.125, 0.1351], ["Sb", 0.875, 0.375, 0.1351], ["Sb", 0.625, 0.625, 0.1351], ["Sb", 0.875, 0.875, 0.1351], ["Ga", 0.0036, 0.9959, 0.0907], ["Ga", 0.25, 0.2513, 0.0896], ["Ga", 0.0069, 0.4906, 0.0876], ["Ga", 0.2546, 0.7462, 0.0909], ["Ga", 0.5143, 0.9839, 0.0924], ["Ga", 0.7559, 0.2507, 0.0895], ["Ga", 0.4999, 0.4981, 0.0893], ["Ga", 0.7476, 0.7544, 0.0907], ["Sb", 0.1292, 0.3616, 0.0371], ["Sb", 0.3811, 0.1076, 0.0548], ["Sb", 0.1321, 0.871, 0.0475], ["Sb", 0.3799, 0.6273, 0.0435], ["Sb", 0.6188, 0.3614, 0.0436], ["Sb", 0.8927, 0.1291, 0.0448], ["Sb", 0.6377, 0.8775, 0.0407], ["Sb", 0.873, 0.6259, 0.0477], ["Ga", 0.0563, 0.1768, 0.9935], ["Ga", 0.2667, 0.9933, 0.0049], ["Ga", 0.0073, 0.743, 0.0055], ["Ga", 0.2739, 0.4837, 0.9993], ["Ga", 0.5226, 0.1845, 0.007], ["Ga", 0.7497, 0.0405, 0.9986], ["Ga", 0.5267, 0.7281, 0.9973], ["Ga", 0.702, 0.5393, 0.0154], ["La", 0.9483, 0.0139, 0.9016], ["B", 0.5562, 0.63, 0.7878], ["O", 0.9307, 0.6967, 0.7279], ["La", 0.7834, 0.5274, 0.7262], ["B", 0.276, 0.4374, 0.7332], ["La", 0.3258, 0.0684, 0.5215], ["La", 0.2453, 0.9116, 0.6879], ["B", 0.433, 0.1759, 0.8306], ["O", 0.5076, 0.5564, 0.8898], ["B", 0.9481, 0.9181, 0.6675], ["La", 0.5578, 0.1647, 0.9043], ["B", 0.2671, 0.4576, 0.5879], ["La", 0.3403, 0.4633, 0.8999], ["O", 0.2207, 0.026, 0.7431], ["O", 0.7114, 0.2876, 0.8858], ["O", 0.5541, 0.768, 0.72], ["La", 0.192, 0.8099, 0.8516], ["O", 0.5459, 0.8192, 0.6052], ["La", 0.4907, 0.8887, 0.771], ["O", 0.4531, 0.2535, 0.6685], ["O", 0.9826, 0.4715, 0.7203], ["O", 0.022, 0.1952, 0.9423], ["B", 0.7777, 0.4745, 0.8156], ["La", 0.2347, 0.1379, 0.9119], ["B", 0.4428, 0.9072, 0.9447], ["O", 0.6979, 0.8301, 0.5012], ["La", 0.0599, 0.6033, 0.7697], ["O", 0.5761, 0.7291, 0.8047], ["La", 0.5043, 0.7305, 0.8723], ["La", 0.8715, 0.9765, 0.7501], ["O", 0.5492, 0.2134, 0.8328], ["O", 0.5042, 0.0644, 0.736], ["B", 0.9505, 0.4366, 0.5892], ["O", 0.6308, 0.487, 0.6689], ["O", 0.9978, 0.9545, 0.5026], ["La", 0.211, 0.3156, 0.8157], ["B", 0.2375, 0.7528, 0.75], ["B", 0.058, 0.5598, 0.8664], ["La", 0.9282, 0.2167, 0.5316], ["O", 0.2589, 0.4544, 0.5471], ["O", 0.116, 0.9087, 0.9159], ["O", 0.3124, 0.2482, 0.4988], ["O", 0.8078, 0.3087, 0.4907], ["O", 0.3813, 0.3948, 0.7383], ["O", 0.6303, 0.1171, 0.979], ["O", 0.2748, 0.997, 0.8628], ["B", 0.4956, 0.7045, 0.6999], ["O", 0.8221, 0.1717, 0.7547], ["La", 0.0489, 0.3816, 0.9216], ["La", 0.632, 0.0309, 0.5334], ["La", 0.831, 0.0256, 0.6106], ["La", 0.98, 0.2816, 0.736], ["O", 0.2044, 0.4537, 0.7639], ["O", 0.2464, 0.4526, 0.6947], ["La", 0.5258, 0.3785, 0.7909], ["B", 0.1391, 0.0989, 0.7498], ["O", 0.9963, 0.8177, 0.9594], ["O", 0.3416, 0.3882, 0.6048], ["O", 0.2246, 0.5499, 0.9503], ["B", 0.9955, 0.2527, 0.8461], ["La", 0.353, 0.1865, 0.725], ["La", 0.8627, 0.7179, 0.6093], ["O", 0.0932, 0.6267, 0.9897], ["O", 0.6668, 0.0212, 0.7695], ["La", 0.447, 0.1012, 0.6303], ["La", 0.1288, 0.5926, 0.5399], ["O", 0.9615, 0.893, 0.6288], ["O", 0.378, 0.2034, 0.8679], ["O", 0.6198, 0.5644, 0.7661], ["O", 0.2288, 0.321, 0.9197], ["O", 0.7911, 0.5918, 0.6577], ["O", 0.4674, 0.1526, 0.5575], ["O", 0.6335, 0.2079, 0.7468], ["B", 0.6025, 0.0951, 0.7504], ["B", 0.0877, 0.8207, 0.9368], ["La", 0.4292, 0.3528, 0.5404], ["O", 0.4977, 0.9616, 0.9159], ["La", 0.8023, 0.4936, 0.5171], ["O", 0.3319, 0.6321, 0.8506], ["B", 0.4446, 0.8404, 0.6224], ["O", 0.7261, 0.3811, 0.8027], ["La", 0.4373, 0.4404, 0.6645], ["B", 0.744, 0.2405, 0.7395], ["B", 0.3666, 0.9773, 0.8422], ["O", 0.3128, 0.697, 0.5268], ["O", 0.7943, 0.1128, 0.5494], ["O", 0.9785, 0.5588, 0.8944], ["O", 0.0168, 0.7783, 0.5406], ["O", 0.4322, 0.2257, 0.965], ["O", 0.0003, 0.8586, 0.6976], ["O", 0.391, 0.4189, 0.9738], ["O", 0.7494, 0.5196, 0.8515], ["La", 0.0867, 0.5181, 0.6635], ["O", 0.7652, 0.6868, 0.5433], ["O", 0.4521, 0.5805, 0.7962], ["B", 0.3044, 0.894, 0.58], ["O", 0.9682, 0.5467, 0.5874], ["O", 0.8544, 0.5346, 0.7939], ["B", 0.6158, 0.4885, 0.5793], ["O", 0.6354, 0.4301, 0.5463], ["O", 0.7937, 0.876, 0.5589], ["O", 0.0879, 0.2186, 0.8651], ["O", 0.9589, 0.1889, 0.6022], ["O", 0.5183, 0.3596, 0.9273], ["O", 0.8944, 0.2455, 0.8682], ["O", 0.2497, 0.8756, 0.5448], ["B", 0.1544, 0.6359, 0.9571], ["O", 0.4387, 0.6393, 0.6802], ["O", 0.7258, 0.8452, 0.633], ["O", 0.1242, 0.1316, 0.4776], ["O", 0.9994, 0.2958, 0.81], ["O", 0.4537, 0.5038, 0.4981], ["B", 0.9799, 0.7416, 0.6965], ["O", 0.2749, 0.8368, 0.4794], ["O", 0.3612, 0.4469, 0.8301], ["O", 0.4828, 0.7992, 0.9512], ["O", 0.201, 0.7399, 0.7877], ["O", 0.1318, 0.4731, 0.8641], ["O", 0.7027, 0.5173, 0.6033], ["O", 0.6837, 0.71, 0.8919], ["O", 0.9056, 0.8389, 0.8014], ["O", 0.1814, 0.0982, 0.9822], ["O", 0.1767, 0.7075, 0.7203], ["O", 0.1682, 0.21, 0.7551], ["La", 0.8531, 0.695, 0.8536], ["O", 0.8195, 0.9916, 0.9553], ["La", 0.4982, 0.6534, 0.5337], ["O", 0.3056, 0.0754, 0.6722], ["O", 0.8904, 0.3814, 0.5624], ["O", 0.356, 0.808, 0.5982], ["B", 0.375, 0.5587, 0.8253], ["O", 0.889, 0.0243, 0.8226], ["O", 0.0012, 0.3775, 0.6191], ["O", 0.4359, 0.0521, 0.8251], ["O", 0.0584, 0.6474, 0.8403], ["O", 0.0019, 0.2468, 0.6689], ["O", 0.6163, 0.6289, 0.4734], ["O", 0.4296, 0.8968, 0.655], ["O", 0.3547, 0.9504, 0.9636], ["La", 0.7407, 0.1621, 0.826], ["B", 0.9438, 0.9243, 0.8239], ["O", 0.6345, 0.1279, 0.4705], ["O", 0.6262, 0.997, 0.6077], ["O", 0.1551, 0.7254, 0.9319], ["O", 0.4761, 0.9857, 0.4954], ["O", 0.0307, 0.0767, 0.7477], ["B", 0.9862, 0.2631, 0.6308], ["O", 0.6988, 0.0545, 0.8806], ["O", 0.0401, 0.9207, 0.8438], ["B", 0.6355, 0.8862, 0.6173], ["O", 0.3915, 0.8678, 0.8338], ["B", 0.4477, 0.3352, 0.9569], ["O", 0.5131, 0.5312, 0.5849], ["B", 0.756, 0.7963, 0.5346], ["B", 0.8181, 0.3063, 0.8932], ["La", 0.6674, 0.4964, 0.9112], ["O", 0.8551, 0.8608, 0.8863], ["B", 0.0062, 0.8653, 0.5216], ["O", 0.0004, 0.6904, 0.6617], ["B", 0.7039, 0.5321, 0.6446], ["O", 0.3834, 0.2303, 0.7967], ["O", 0.8787, 0.9987, 0.679], ["La", 0.6969, 0.8936, 0.9182], ["O", 0.9901, 0.5046, 0.5013], ["O", 0.3123, 0.9993, 0.5898], ["B", 0.2811, 0.7982, 0.5163], ["O", 0.3272, 0.8188, 0.741], ["O", 0.1386, 0.6396, 0.4684], ["O", 0.8519, 0.3771, 0.9203], ["O", 0.2037, 0.5325, 0.607], ["O", 0.6245, 0.6182, 0.98], ["O", 0.773, 0.3321, 0.7212]]}, "structure_after_r2scan": {"lattice_angstrom": [[12.272, 0.0, 0.0], [0.0, 12.272, 0.0], [0.0, 0.0, 34.068]], "sites_fractional": [["Ga", 0.0357, 0.0192, 0.4498], ["Ga", 0.2188, 0.2287, 0.4514], ["Ga", 0.0224, 0.5361, 0.4503], ["Ga", 0.221, 0.7279, 0.4415], ["Ga", 0.5198, 0.0342, 0.4454], ["Ga", 0.7213, 0.2344, 0.4517], ["Ga", 0.5139, 0.5228, 0.4482], ["Ga", 0.6904, 0.7427, 0.4538], ["Sb", 0.1183, 0.3788, 0.4082], ["Sb", 0.3658, 0.1314, 0.4038], ["Sb", 0.1186, 0.8753, 0.4007], ["Sb", 0.3743, 0.6254, 0.4028], ["Sb", 0.6199, 0.3748, 0.4057], ["Sb", 0.8753, 0.1246, 0.4103], ["Sb", 0.615, 0.8813, 0.4025], ["Sb", 0.861, 0.6362, 0.4111], ["Ga", 0.9969, 0.2492, 0.3621], ["Ga", 0.2513, 0.999, 0.359], ["Ga", 0.9894, 0.7468, 0.3603], ["Ga", 0.2488, 0.495, 0.3606], ["Ga", 0.4965, 0.2511, 0.3596], ["Ga", 0.7557, 0.0007, 0.3613], ["Ga", 0.4966, 0.7504, 0.3584], ["Ga", 0.7514, 0.5013, 0.3621], ["Sb", 0.125, 0.125, 0.3152], ["Sb", 0.375, 0.375, 0.3152], ["Sb", 0.125, 0.625, 0.3152], ["Sb", 0.375, 0.875, 0.3152], ["Sb", 0.625, 0.125, 0.3152], ["Sb", 0.875, 0.375, 0.3152], ["Sb", 0.625, 0.625, 0.3152], ["Sb", 0.875, 0.875, 0.3152], ["Ga", 0.0, 0.0, 0.2702], ["Ga", 0.25, 0.25, 0.2702], ["Ga", 0.0, 0.5, 0.2702], ["Ga", 0.25, 0.75, 0.2702], ["Ga", 0.5, 0.0, 0.2702], ["Ga", 0.75, 0.25, 0.2702], ["Ga", 0.5, 0.5, 0.2702], ["Ga", 0.75, 0.75, 0.2702], ["Sb", 0.125, 0.375, 0.2251], ["Sb", 0.375, 0.125, 0.2251], ["Sb", 0.125, 0.875, 0.2251], ["Sb", 0.375, 0.625, 0.2251], ["Sb", 0.625, 0.375, 0.2251], ["Sb", 0.875, 0.125, 0.2251], ["Sb", 0.625, 0.875, 0.2251], ["Sb", 0.875, 0.625, 0.2251], ["Ga", 0.0, 0.25, 0.1801], ["Ga", 0.25, 0.0, 0.1801], ["Ga", 0.0, 0.75, 0.1801], ["Ga", 0.25, 0.5, 0.1801], ["Ga", 0.5, 0.25, 0.1801], ["Ga", 0.75, 0.0, 0.1801], ["Ga", 0.5, 0.75, 0.1801], ["Ga", 0.75, 0.5, 0.1801], ["Sb", 0.125, 0.125, 0.1351], ["Sb", 0.375, 0.375, 0.1351], ["Sb", 0.125, 0.625, 0.1351], ["Sb", 0.375, 0.875, 0.1351], ["Sb", 0.625, 0.125, 0.1351], ["Sb", 0.875, 0.375, 0.1351], ["Sb", 0.625, 0.625, 0.1351], ["Sb", 0.875, 0.875, 0.1351], ["Ga", 0.9983, 0.0009, 0.0911], ["Ga", 0.2481, 0.2536, 0.0896], ["Ga", 0.0052, 0.4922, 0.0867], ["Ga", 0.2547, 0.7467, 0.0904], ["Ga", 0.51, 0.9868, 0.0922], ["Ga", 0.757, 0.251, 0.0888], ["Ga", 0.498, 0.5001, 0.0889], ["Ga", 0.7477, 0.7542, 0.0904], ["Sb", 0.1266, 0.3606, 0.0364], ["Sb", 0.3798, 0.114, 0.0542], ["Sb", 0.1313, 0.8793, 0.05], ["Sb", 0.3779, 0.6276, 0.0419], ["Sb", 0.6189, 0.3643, 0.0438], ["Sb", 0.8891, 0.1287, 0.0428], ["Sb", 0.6315, 0.8755, 0.0416], ["Sb", 0.8758, 0.632, 0.0455], ["Ga", 0.0554, 0.1784, 0.9912], ["Ga", 0.2628, 0.9992, 0.0057], ["Ga", 0.011, 0.7577, 0.0051], ["Ga", 0.2695, 0.4844, 0.9986], ["Ga", 0.5211, 0.1925, 0.0065], ["Ga", 0.738, 0.0353, 1.0], ["Ga", 0.526, 0.727, 0.9955], ["Ga", 0.7059, 0.54, 0.0142], ["La", 0.9451, 0.9919, 0.9102], ["B", 0.5398, 0.6373, 0.7845], ["O", 0.9098, 0.6868, 0.7299], ["La", 0.7703, 0.522, 0.7267], ["B", 0.2663, 0.4384, 0.7309], ["La", 0.3131, 0.0578, 0.5161], ["La", 0.2227, 0.9257, 0.6837], ["B", 0.418, 0.1852, 0.8272], ["O", 0.4827, 0.5677, 0.8902], ["B", 0.9237, 0.9192, 0.6687], ["La", 0.5361, 0.1676, 0.9016], ["B", 0.2471, 0.4371, 0.5846], ["La", 0.3213, 0.4643, 0.8974], ["O", 0.2165, 0.0279, 0.7422], ["O", 0.698, 0.28, 0.8846], ["O", 0.5273, 0.7663, 0.7158], ["La", 0.1743, 0.8177, 0.843], ["O", 0.5319, 0.8244, 0.6068], ["La", 0.4632, 0.8897, 0.7647], ["O", 0.4402, 0.2561, 0.6654], ["O", 0.971, 0.4659, 0.7193], ["O", 0.0111, 0.1851, 0.9404], ["B", 0.7646, 0.477, 0.8143], ["La", 0.2136, 0.1419, 0.9063], ["B", 0.4321, 0.904, 0.9489], ["O", 0.6983, 0.8322, 0.4981], ["La", 0.0423, 0.5914, 0.7702], ["O", 0.5518, 0.7389, 0.8006], ["La", 0.4831, 0.7372, 0.8684], ["La", 0.8531, 0.9765, 0.7511], ["O", 0.5322, 0.2241, 0.8317], ["O", 0.4874, 0.067, 0.7328], ["B", 0.9247, 0.4473, 0.5902], ["O", 0.6071, 0.483, 0.6704], ["O", 0.989, 0.9488, 0.4985], ["La", 0.2016, 0.3166, 0.8125], ["B", 0.2099, 0.7431, 0.7418], ["B", 0.0476, 0.5657, 0.8662], ["La", 0.9039, 0.2296, 0.5332], ["O", 0.2391, 0.4407, 0.5437], ["O", 0.132, 0.9135, 0.913], ["O", 0.3045, 0.2401, 0.4952], ["O", 0.7852, 0.316, 0.4904], ["O", 0.3733, 0.4005, 0.7355], ["O", 0.6243, 0.1173, 0.9796], ["O", 0.2489, 0.0115, 0.8528], ["B", 0.4712, 0.7062, 0.6934], ["O", 0.8084, 0.1708, 0.7548], ["La", 0.0267, 0.3781, 0.9167], ["La", 0.6186, 0.0291, 0.533], ["La", 0.8125, 0.0321, 0.6122], ["La", 0.9686, 0.2752, 0.7329], ["O", 0.1956, 0.4555, 0.7616], ["O", 0.2341, 0.4451, 0.6922], ["La", 0.5135, 0.386, 0.7872], ["B", 0.1301, 0.0968, 0.7486], ["O", 0.012, 0.8373, 0.9588], ["O", 0.3198, 0.3632, 0.5999], ["O", 0.2209, 0.5539, 0.9509], ["B", 0.9817, 0.2691, 0.8419], ["La", 0.3398, 0.1937, 0.7214], ["La", 0.8352, 0.7195, 0.6115], ["O", 0.0975, 0.6417, 0.9908], ["O", 0.6487, 0.019, 0.7664], ["La", 0.4261, 0.1087, 0.6261], ["La", 0.112, 0.5844, 0.54], ["O", 0.939, 0.8941, 0.63], ["O", 0.3546, 0.2147, 0.8634], ["O", 0.6104, 0.5731, 0.7654], ["O", 0.2098, 0.3232, 0.9206], ["O", 0.7575, 0.6029, 0.6607], ["O", 0.4554, 0.1495, 0.5533], ["O", 0.6198, 0.2076, 0.7451], ["B", 0.5863, 0.0951, 0.7479], ["B", 0.1042, 0.8288, 0.9356], ["La", 0.4122, 0.3409, 0.5373], ["O", 0.4636, 0.9758, 0.921], ["La", 0.7867, 0.5067, 0.5138], ["O", 0.3151, 0.641, 0.8444], ["B", 0.4281, 0.8453, 0.6214], ["O", 0.7136, 0.3876, 0.7981], ["La", 0.4164, 0.4416, 0.6588], ["B", 0.7312, 0.2382, 0.738], ["B", 0.3458, 0.9893, 0.8361], ["O", 0.2913, 0.6881, 0.5276], ["O", 0.7759, 0.1165, 0.5496], ["O", 0.9689, 0.5636, 0.8945], ["O", 0.0077, 0.7723, 0.536], ["O", 0.4296, 0.2331, 0.9653], ["O", 0.962, 0.853, 0.6995], ["O", 0.387, 0.426, 0.9719], ["O", 0.7329, 0.5174, 0.8505], ["La", 0.0769, 0.525, 0.6651], ["O", 0.7586, 0.6902, 0.5419], ["O", 0.4374, 0.5834, 0.7917], ["B", 0.2887, 0.8926, 0.5775], ["O", 0.9487, 0.556, 0.587], ["O", 0.8444, 0.5384, 0.7948], ["B", 0.5943, 0.4955, 0.5807], ["O", 0.6176, 0.4609, 0.5437], ["O", 0.77, 0.8791, 0.5599], ["O", 0.0725, 0.2329, 0.8622], ["O", 0.9339, 0.2006, 0.602], ["O", 0.5022, 0.3634, 0.9224], ["O", 0.8824, 0.2748, 0.8639], ["O", 0.2313, 0.8694, 0.5433], ["B", 0.1573, 0.6439, 0.9577], ["O", 0.4187, 0.6448, 0.6708], ["O", 0.7085, 0.8574, 0.6358], ["O", 0.1316, 0.1157, 0.4726], ["O", 0.9906, 0.308, 0.8053], ["O", 0.4375, 0.4956, 0.4937], ["B", 0.9501, 0.736, 0.6978], ["O", 0.2682, 0.8279, 0.479], ["O", 0.3488, 0.4528, 0.8276], ["O", 0.4931, 0.8028, 0.9488], ["O", 0.1704, 0.7463, 0.7797], ["O", 0.1205, 0.4786, 0.8629], ["O", 0.6769, 0.5261, 0.6055], ["O", 0.6614, 0.7125, 0.8878], ["O", 0.8804, 0.843, 0.8038], ["O", 0.1781, 0.0964, 0.9789], ["O", 0.1537, 0.6804, 0.715], ["O", 0.1555, 0.2088, 0.7535], ["La", 0.8386, 0.6946, 0.8528], ["O", 0.8021, 0.9787, 0.9568], ["La", 0.4756, 0.6359, 0.5329], ["O", 0.2824, 0.0858, 0.668], ["O", 0.8629, 0.3947, 0.563], ["O", 0.3435, 0.8096, 0.5961], ["B", 0.3602, 0.5638, 0.8212], ["O", 0.8684, 0.0289, 0.8228], ["O", 0.9699, 0.3886, 0.6211], ["O", 0.4229, 0.0622, 0.8231], ["O", 0.0466, 0.6526, 0.84], ["O", 0.0012, 0.2493, 0.6665], ["O", 0.611, 0.6239, 0.4729], ["O", 0.4069, 0.9059, 0.6528], ["O", 0.3506, 0.9126, 0.9757], ["La", 0.7243, 0.1632, 0.8251], ["B", 0.9198, 0.9287, 0.826], ["O", 0.6261, 0.1258, 0.4689], ["O", 0.6076, 0.0044, 0.608], ["O", 0.1631, 0.7309, 0.9317], ["O", 0.4677, 0.9783, 0.4924], ["O", 0.0231, 0.0686, 0.7463], ["B", 0.9679, 0.2727, 0.6305], ["O", 0.6656, 0.0497, 0.8769], ["O", 0.015, 0.921, 0.8468], ["B", 0.6182, 0.8946, 0.6189], ["O", 0.3704, 0.8788, 0.8285], ["B", 0.44, 0.3412, 0.9546], ["O", 0.4857, 0.5164, 0.588], ["B", 0.7456, 0.7993, 0.5336], ["B", 0.8003, 0.3152, 0.8914], ["La", 0.6449, 0.5078, 0.9098], ["O", 0.8389, 0.8544, 0.8898], ["B", 0.9979, 0.8595, 0.5173], ["O", 0.9702, 0.6878, 0.6624], ["B", 0.6756, 0.5374, 0.6471], ["O", 0.3725, 0.2367, 0.7923], ["O", 0.8646, 0.0081, 0.6796], ["La", 0.6747, 0.8973, 0.9158], ["O", 0.9785, 0.4964, 0.4999], ["O", 0.2961, 0.9993, 0.5855], ["B", 0.2646, 0.7901, 0.5161], ["O", 0.2979, 0.8098, 0.7315], ["O", 0.1292, 0.633, 0.4669], ["O", 0.828, 0.3841, 0.9204], ["O", 0.1879, 0.5124, 0.6052], ["O", 0.6249, 0.6164, 0.9792], ["O", 0.7621, 0.3263, 0.7179]]}, "definitions": "The barrier for holes is the channel's valence edge less the insulator's, and that for electrons is the insulator's conduction edge less the channel's. By our own rule, the glass's valence edge passes over one filled level for every 20 anions, which in oxides usually puts it 0.2 to 0.7 eV under the highest, and with nitrogen can put it further. Its conduction edge passes over up to as many empty levels that are spread over fewer than ten atoms.", "run_times": ["r²SCAN and HSE06 on the channel's crystal in our DFT code (8 atoms): 64 s on 16 vCPUs (AMD EPYC).", "melt, quench and vibrations of the glass with PET-MAD, 6 runs (105 atoms): 2,543 to 3,599 s each on 4 vCPUs (AMD EPYC).", "r²SCAN relaxation of the glass in our DFT code, 6 runs (105 atoms): 509 to 1,582 s each on 16 vCPUs (AMD EPYC, Intel Xeon).", "levels of the glass in our DFT code, once with HSE06 and twice with dielectric-dependent PBE0, 6 runs (105 atoms): 310 to 677 s each on 16 vCPUs (AMD EPYC, Intel Xeon).", "melt and quench of the insulator on the channel with PET-MAD, 10 runs (260 atoms): 975 to 1,771 s each on 16 vCPUs (AMD EPYC).", "r²SCAN relaxation of the stack in our DFT code, 10 runs (260 atoms): 369 to 1,044 s each on 16 vCPUs (AMD EPYC, Intel Xeon)."]}